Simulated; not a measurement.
{"formula": "Y2FeIn3", "space_group": "P6_3/mmc", "property": "relaxed structure and formation energy", "method": {"name": "r²SCAN", "program": "dft", "known_error": "On magnetic metals in our tests, it missed measured formation enthalpies by 0.08 eV per atom and volumes by 2% on average. Its competing phases and elements may have used any of our builds. Put on one zero, their energies agreed within 0.13 meV per atom in nine of ten, but about one magnetic run in fifty ended in another state."}, "notes": ["A learned potential took the relaxation's first steps, and DFT finished it. No distortion of lower symmetry was looked for, except any that an order of spins or orbitals brings, so the crystal may be unstable against one.", "The hull is built from a list of measured and predicted phases of these elements, in the same method. Most of those were relaxed by a learned potential and then loosely by DFT, which in a few left the potential's cell as it was.", "In our tests the cohesive energies of 22 transition metals missed by 0.4 eV per atom on average, and a compound carries its elements' errors in proportion.", "The states at the Fermi level are averaged over about 0.1 eV.", "The formation energy is relative to hcp Y (ferromagnetic in r²SCAN, unlike the real metal; the moments lower that metal by about 40 meV per Y atom), ferromagnetic bcc Fe and tetragonal In.", "Our list of phases has no other structure of this formula, so none was compared.", "r²SCAN puts the magnetic metals Cr, Fe and Co too low in energy beside many of their compounds, so one that has been made can seem unstable, most of all where that element is among its competing phases. In our tests, the formation energies of CoSb, Co₂P, Zr₂Co, HfCo₂, FeGe, FeSi and Cr₃Si lay about 0.1 to 0.2 eV per atom above measured ones, but those of Pt's alloys with Cr or Fe (CrPt₃, FePt, FePt₃ and Fe₃Pt) lay about as far below.", "r²SCAN can give a metal moments that are too large, or that the real one lacks, and can choose the wrong order."], "caution": "Some of these results are doubtful; see the notes after them.", "values": {"formation_energy_eV_per_atom": -0.355, "energy_above_hull_meV_per_atom": 163, "cohesive_energy_eV_per_atom": 3.71, "band_gap_eV": 0.0, "states_at_fermi_level_per_eV_per_atom": 0.56, "unenhanced_sommerfeld_coefficient_mJ_per_K2_per_mol_of_atoms": 1.32, "density_g_per_cm3": 6.95, "volume_Å3_per_atom": 23.04, "magnetic_order": "antiferromagnetic", "kind_of_order_is_decided_in_this_method": true, "net_moment_μB_per_formula_unit": 0.0, "dimensions_of_bonding": 3, "is_polar": false, "nearest_neighbours_Å": {"Fe–In": 2.84, "Y–In": 3.28}, "neighbours": {"Y": "9 In (3 at 3.28 and 6 at 3.44 Å), 3 Fe at 3.47 Å and 4 Y (1 at 3.47 and 3 at 3.59 Å)", "Fe": "6 In at 2.84 Å and 6 Y at 3.47 Å [icosahedron]", "In": "2 Fe at 2.84 Å, 4 In (2 at 2.96 and 2 at 2.97 Å) and 6 Y (2 at 3.28 and 4 at 3.44 Å) [icosahedron]"}, "lowest_mixture_of_other_formulas": [{"formula": "Y3In5", "space_group": "Pnma", "share_of_atoms": 0.667, "formation_energy_eV_per_atom": -0.621, "structure_is_from": "the Materials Project"}, {"formula": "YIn", "space_group": "Cmcm", "share_of_atoms": 0.167, "formation_energy_eV_per_atom": -0.621, "structure_is_by_analogy": true}, {"formula": "Fe", "share_of_atoms": 0.167}], "energy_above_that_mixture_meV_per_atom": 163}, "structure": {"cell": {"a": 5.933, "c": 9.068}, "sites": [["Y", "4f", "1/3", "2/3", 0.0584], ["Fe", "2a", 0, 0, 0], ["In", "6h", 0.8335, 0.667, 0.25]], "relaxed_in": "r²SCAN", "before_relaxation": {"source": "a guess, made by putting other elements into a known structure and scaling its cell", "space_group": "P6_3/mmc", "cell": {"a": 5.809, "c": 9.261}, "sites": [["Y", "4f", "1/3", "2/3", 0.0535], ["Fe", "2a", 0, 0, 0], ["In", "6h", 0.8381, 0.6762, 0.25]]}}, "notes_on_the_results": {"notes": ["The YIn in the mixture lies 17 meV per atom below a measured form, which is in space group Pm-3m (COD 1539397).", "A non-collinear magnetic order, of which none was calculated, is likely to be lower."]}, "run_times": {"relaxation_and_ground_state": ["The learned potential PET-OMat, first guess at the structure, which DFT may not use (12 atoms): 7 s on 4 vCPUs (AMD EPYC).", "r²SCAN single point, 4 runs (12 atoms): from 7 s (144 k-points, light settings) to 14 s (144 k-points, spin-polarised, light settings) on 4 vCPUs (AMD EPYC), summing to 44 s.", "r²SCAN single point, 6 runs (spin-polarised): from 19 s to 96 s (both of those: 24 atoms, 72 k-points, light settings) on 16 vCPUs, summing to 4.2 min.", "r²SCAN relaxation (12 atoms, 245 k-points, spin-polarised, 5 steps): 16 s on 16 vCPUs (AMD EPYC).", "r²SCAN single point with band energies (24 atoms, 168 k-points, bands at 111 k-points, spin-polarised): 91 s on 16 vCPUs (AMD EPYC).", "Together these used 99 vCPU-minutes."]}}